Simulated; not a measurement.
{"formula": "LaGaO3", "space_group": "Pnma", "property": "the gap and the moments in a hybrid functional", "method": {"name": "a hybrid functional, starting from the crystal as relaxed in r²SCAN", "program": "dft", "settings": {"hybrid": "r2SCANh"}, "run_in": "r²SCANh", "as_run": ["The DFT code calculated the crystal as relaxed in r²SCAN, with no atom moved, in r²SCANh, which has 10% exact exchange at every range, with the rest of exchange and correlation from r²SCAN."], "in_general": "Bands and any moments are made self-consistent in the hybrid from the ground state's magnetic order, with atoms held and without spin–orbit coupling. The less a crystal screens, the more exact exchange it needs. In our tests against 125 nonmagnetic solids' measured gaps, HSE06 was mostly nearer where PBE0 gave under 5 eV, which averaged 0.5 too wide. PBE0 was nearer above. Beyond 6.5 eV both fell short. The DFT code gives the levels and the moments, and our own scripts find the band edges among them."}, "notes": ["The DFT code calculated the crystal as relaxed in r²SCAN, with no atom moved, in r²SCANh, which has 10% exact exchange at every range, with the rest of exchange and correlation from r²SCAN."], "structure": {"cell": {"a": 5.501, "b": 7.782, "c": 5.522}, "sites": [["La", "4c", 0.0203, 0.25, 0.4947], ["Ga", "4a", 0, 0, 0], ["O", "4c", -0.0086, 0.25, 0.9307], ["O", "8d", 0.2261, 0.5371, 0.7267]], "relaxed_in": "r²SCAN", "starting_structure": "a measured one from the Crystallography Open Database"}, "values": {"band_gap_by_r²SCANh_in_eV": 5.29}, "notes_on_the_results": {"notes": ["Band gap (r²SCANh): 5.29 eV, indirect, from the zone-boundary point k = (0.5, 0, 0.5) to Γ. The least direct gap is 5.40 eV, at Γ. r²SCAN's own gap is 4.39 eV, and its least direct gap is 4.51 eV. Here k is in the reciprocal axes of the conventional cell."]}, "run_times": {"this_calculation": ["r²SCANh single point with band energies (20 atoms, 24 k-points, bands at 5 k-points): 1.9 min on 16 vCPUs (Intel Xeon)."]}}